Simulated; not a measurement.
{"formula": "Mg3Si4O10(OH)2", "space_group": "P-1", "property": "Seebeck coefficient against doping and temperature", "of": {"carriers": "holes"}, "method": {"name": "Boltzmann equation at a constant relaxation time, on HSE06's bands with spin–orbit coupling, as our own script fitted them to its levels and r²SCAN's", "program": "The DFT code and BoltzTraP2 26.3.1", "known_error": "In our only tests with gaps over 1 eV in r²SCAN, on three oxides and TiCoSb, whose gaps reach 2.2 eV, it fell short of all 14 measured coefficients, typically by a third. Our checks add no k-points between the lines that a note describes, so a value can occasionally be off by several times what they show, above all where many bands cross near an edge, as in a supercell."}, "notes": ["Each mass is that of one parabolic band with as many holes and the same conductivity or Seebeck coefficient.", "While one sign of carrier conducts, the coefficient depends on how the relaxation time changes with energy, and not on its length. The second set of values has scattering in proportion to the density of states, which in doped crystals missed measurements by more, nearly always falling short, and sometimes had the wrong sign.", "Doping only moves the Fermi level in the static crystal's bands, which is crude at 10²¹ per cm³. Phonon drag and polarons are left out, and whether the crystal can be so doped or so heated isn't calculated.", "The remaining notes are on the crystal's structure and ground state.", "The gap in r²SCAN+rVV10 is typically 20 to 30% too narrow, by our tests."], "caution": "Some of these results are doubtful; see the notes after them.", "values": {"net_doping_per_cm3": [1e+18, 1e+19, 1e+20, 1e+21], "seebeck_coefficient_microvolt_per_K": {"300 K": [756, 558, 362, 179], "600 K": [833, 635, 437, 241], "900 K": [867, 668, 470, 272]}, "seebeck_coefficient_with_scattering_by_density_of_states_microvolt_per_K": {"300 K": [703, 505, 311, 144], "600 K": [813, 614, 417, 228], "900 K": [856, 657, 459, 263]}, "seebeck_coefficient_by_axis_microvolt_per_K": {"best conducting": {"300 K": [739, 541, 346, 171], "600 K": [826, 627, 429, 235], "900 K": [860, 661, 463, 265]}, "second": {"300 K": [772, 574, 376, 180], "600 K": [837, 638, 440, 243], "900 K": [870, 671, 473, 275]}, "third": {"300 K": [891, 693, 492, 274], "600 K": [884, 685, 486, 280], "900 K": [906, 708, 509, 308]}}, "conductivity_over_relaxation_time_1e18_per_ohm_m_s": {"300 K": [0.004, 0.04, 0.4, 3.8], "600 K": [0.0036, 0.036, 0.36, 3.5], "900 K": [0.0033, 0.033, 0.33, 3.2]}, "conductivity_over_relaxation_time_by_axis_1e18_per_ohm_m_s": {"best conducting": {"300 K": [0.0069, 0.069, 0.68, 6.0], "600 K": [0.0056, 0.056, 0.56, 5.4], "900 K": [0.0049, 0.049, 0.49, 4.8]}, "second": {"300 K": [0.0049, 0.049, 0.49, 5.0], "600 K": [0.0046, 0.046, 0.46, 4.6], "900 K": [0.0043, 0.043, 0.43, 4.2]}, "third": {"300 K": [0.0003, 0.003, 0.031, 0.42], "600 K": [0.00054, 0.0054, 0.054, 0.58], "900 K": [0.0006, 0.006, 0.06, 0.61]}}, "fermi_level_below_the_valence_band_top_eV": {"300 K": [-0.17, -0.11, -0.05, 0.03], "600 K": [-0.38, -0.27, -0.15, -0.02], "900 K": [-0.62, -0.44, -0.26, -0.08]}, "conductivity_mass_in_electron_masses": {"300 K": [7.0, 7.0, 7.0, 7.4], "600 K": [7.8, 7.8, 7.8, 8.0], "900 K": [8.6, 8.6, 8.6, 8.8]}, "seebeck_mass_in_electron_masses": {"300 K": [7.7, 7.7, 7.7, 8.0], "600 K": [7.0, 7.0, 6.9, 6.8], "900 K": [6.0, 6.0, 6.0, 5.8]}, "highest_power_factor_over_relaxation_time_1e10_W_per_m_K2_s": {"300 K": 12, "600 K": 20, "900 K": 24}, "doping_at_that_power_factor_per_cm3": {"300 K": 1e+21, "600 K": 1e+21, "900 K": 1e+21}, "seebeck_coefficient_at_that_power_factor_microvolt_per_K": {"300 K": 179, "600 K": 241, "900 K": 272}, "gap_of_these_bands_eV": 7.29}, "structure": {"cell": {"a": 5.274, "b": 5.273, "c": 9.343, "alpha": 84.03, "beta": 79.78, "gamma": 60.15}, "sites": [["Mg", "1a", 0, 0, 0], ["Mg", "2i", 0.3334, 0.3334, 0.9998], ["H", "2i", 0.0649, 0.3403, 0.7808], ["Si", "2i", 0.2464, 0.9888, 0.2952], ["Si", "2i", 0.4206, 0.6781, 0.7048], ["O", "2i", 0.0335, 0.3379, 0.8854], ["O", "2i", 0.1044, 0.8795, 0.6466], ["O", "2i", 0.2987, 0.9958, 0.1188], ["O", "2i", 0.3689, 0.6717, 0.8812], ["O", "2i", 0.3633, 0.1849, 0.3555], ["O", "2i", 0.4282, 0.6532, 0.3535]], "relaxed_in": "r²SCAN+rVV10", "starting_structure": "a measured one from the Crystallography Open Database"}, "ground_state": {"method": "r²SCAN+rVV10", "program": "dft", "energy_above_hull_meV_per_atom": 0, "magnetic_order": "none"}, "notes_on_the_results": {"notes": ["The holes are so heavy that they may hop rather than move in bands, which the calculation assumes.", "The bands are r²SCAN's, corrected by a fit to HSE06's own levels at 44 k-points. Near the edges the fit misses a point that is left out of it by about 1 meV, on average.", "The bands have a gap of 7.29 eV, against a gap of 6.16 eV in r²SCAN with spin–orbit coupling.", "Within 0.3 eV of their top, the valence bands have maxima at Γ (one valley), at Γ (one valley, 0.03 eV lower), at the zone-boundary point k = (0, 0, 0.5) (one valley, 0.12 eV lower), at the zone-boundary point k = (0, 0, 0.5) (one valley, 0.15 eV lower) and further off at other points. Here k is in the reciprocal axes of the conventional cell. Valleys with a barrier of under 15 meV between them count as one. Where two bands cross, the interpolation can make the crossing look like a valley.", "The sums count the calculated bands' states within 1.2 eV of the band edges, with BoltzTraP2's limit on the Fermi function's argument (fd._FD_XMAX) set to 60. For the second set, our script finds the mean squared velocity at each energy in bins of 0.005 meV, on up to eight randomly shifted k-meshes.", "BoltzTraP2 interpolated the bands from 681 k-points that symmetry leaves distinct, and misses further points near the edges by about 1 meV. The crystal's lattice planes lie up to 9.2 Å apart, so each k-point near a band edge was put on a line of 16 across the zone, at right angles to those planes. As a check, the sums were repeated with lines of half as many, and with a Fourier series that is smoother from one line to the next, each time with other random shifts. That changes the given tables of Seebeck coefficients and conductivities by 3% or less, with a coefficient's size taken as at least 86 μV/K and at most 500.", "The values without an axis are for grains of all orientations side by side. In so low a symmetry the axes are the conductivity's principal ones, which are found anew at each doping and temperature. It can conduct under 5% as well along the third as it does at best, so the coefficient there is of little use.", "The highest power factor is sought among the dopings of 10¹⁷ to 10²¹ per cm³ that give the coefficient the carriers' own sign, and leave the Fermi level within 0.5 eV of the gap. At 300, 600 and 900 K it is still rising at one of those limits."]}, "run_times": {"this_property": ["r²SCAN single point (21 atoms, 60 k-points): 14 s on 4 vCPUs (AMD EPYC).", "r²SCAN single point (21 atoms, 196 k-points): 12 s on 16 vCPUs (AMD EPYC).", "r²SCAN single point with band energies, 2 runs (21 atoms, 60 k-points): 6 s (bands at 14 k-points) and 15 s (bands at 169 k-points) on 16 vCPUs (AMD EPYC).", "r²SCAN+SOC single point with band energies, 4 runs (21 atoms, 60 k-points): from 10 s (bands at 14 k-points) to 22 s (bands at 99 k-points) on 16 vCPUs (AMD EPYC), summing to 61 s.", "Gaussian-process model of a hybrid's correction to the bands, 3 runs: 1 s each on 4 vCPUs (AMD EPYC), summing to 3 s.", "HSE06+SOC single point with band energies, 2 runs (21 atoms, 24 k-points, light settings): 51 s (bands at 12 k-points) and 2.4 min (bands at 18 k-points) on 16 vCPUs.", "r²SCAN+SOC single point with band energies, 4 runs (21 atoms, 60 k-points): from 92 s to 2.8 min (both of those: bands at 127 k-points) on 16 vCPUs (Intel Xeon), summing to 7.7 min.", "BoltzTraP2, band interpolation and Boltzmann transport, 3 runs (21 atoms, 14 bands): from 49 s to 63 s (both of those: 681 irreducible k-points) on 4 vCPUs (AMD EPYC), summing to 2.8 min.", "BoltzTraP2, band interpolation and search for valleys (21 atoms, 14 bands, 178 irreducible k-points): 8 s on 4 vCPUs (AMD EPYC).", "Together these used 3.5 vCPU-hours."]}}